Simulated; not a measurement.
{"formula": "K4Pa3NbO12", "space_group": "Im-3m", "property": "effective masses", "method": {"name": "r²SCAN without spin–orbit coupling or phonons, as the bare bands' conductivity masses, averaged over each edge's carriers at 300 K", "program": "The DFT code and BoltzTraP2 26.3.1"}, "notes": ["The distance to the next band is the least at one k-point, among the states within 0.1 eV of the edge.", "The calculated cell is nearly 4 copies of a smaller one. That folds the bands, so the next band can be the same one, brought from another wavevector.", "In reality an actinide's 5f bands are much changed by spin–orbit coupling and by correlation, which are left out, so the figures for any edge that is made of them are only a rough guide.", "The remaining notes are on the crystal's structure and ground state.", "Few compounds of Pa have been made, so a missing competing phase is likelier than usual.", "Where empty 5f levels set the gap, that in r²SCAN can be far narrower than a hybrid functional's, and we haven't tested it against measurement.", "With spin–orbit coupling a gap in r²SCAN is usually too narrow, so it needn't be nearer the real one than the gap without."], "caution": "Some of these results are doubtful; see the notes after them.", "structure": {"cell": {"a": 8.538}, "sites": [["K", "8c", 0.25, 0.25, 0.25], ["Pa", "6b", 0, 0.5, 0.5], ["Nb", "2a", 0, 0, 0], ["O", "12d", 0.25, 0, 0.5], ["O", "12e", 0.2378, 0, 0]], "relaxed_in": "r²SCAN", "starting_structure": "a calculated one from the Alexandria database"}, "values": {"electron_mass_mₑ": 11, "electron_density_of_states_mass_mₑ": 11, "effective_density_of_conduction_states_at_300_K_per_cm3": 8.9e+20, "distance_to_the_next_conduction_band_eV": 0.0, "hole_mass_mₑ": 2.8, "hole_density_of_states_mass_mₑ": 9.2, "effective_density_of_valence_states_at_300_K_per_cm3": 7.1e+20, "distance_to_the_next_valence_band_eV": 0.0}, "ground_state": {"method": "r²SCAN", "program": "dft", "energy_above_hull_meV_per_atom": 26, "magnetic_order": "none"}, "notes_on_the_results": {"notes": ["Three bands meet at the valence top, to within 5 meV."], "on_the_method": {"known_error": "We have no test on bands as narrow as its electrons', whose masses depend strongly on the functional, and whose real carriers often hop as small polarons."}}, "run_times": {"this_property": ["r²SCAN single point with band energies, 3 runs (20 atoms, 3×3×3 k-mesh): from 8 s (bands at 1 k-point) to 14 s (bands at 16 k-points) on 4 vCPUs (Intel Xeon), summing to 31 s.", "r²SCAN single point with band energies, 4 runs (20 atoms, 3×3×3 k-mesh): from 7 s (bands at 84 k-points) to 26 s (bands at 320 k-points) on 16 vCPUs, summing to 73 s.", "BoltzTraP2, band interpolation and Boltzmann transport (20 atoms, 18 bands, 254 irreducible k-points): 17 s on 4 vCPUs (AMD EPYC).", "Together these used 23 vCPU-minutes."]}}